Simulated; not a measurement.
{"formula": "TiNi4Pt7", "space_group": "P-1", "property": "plasma frequency and Fermi velocity", "method": {"name": "r²SCAN", "program": "The DFT code and BoltzTraP2 26.3.1", "known_error": "In our tests on 28 metals, its plasma frequencies missed the measured ones by 13% in the median and were mostly too high, most of all in the magnets Fe and FeSn, at 1.7 and 2.6 times the measured."}, "notes": ["The sums over the Fermi surface are at 300 K, without spin–orbit coupling. The plasma frequency is Drude's, unscreened. All electrons are taken to have one mean free path λ, which isn't calculated. Correlations that make electrons heavier are left out.", "These are the figures of the magnetic order that is given, and can change much with that order.", "The remaining notes are on the crystal's structure and ground state.", "r²SCAN can give a metal moments that are too large, or that the real one lacks, and can choose the wrong order."], "caution": "Some of these results are doubtful; see the notes after them.", "values": {"plasma_frequency_eV": 3.45, "rms_fermi_velocity_1e5_m_per_s": 2.71, "resistivity_times_mean_free_path_1e-16_ohm_m2": 12.9, "lowest_plasma_frequency_eV": 3.17, "highest_plasma_frequency_eV": 3.87, "resistivity_times_mean_free_path_along_best_axis_1e-16_ohm_m2": 10.8, "resistivity_times_mean_free_path_along_worst_axis_1e-16_ohm_m2": 14.7, "spin_polarisation_of_current_percent": 8}, "structure": {"cell": {"a": 4.73, "b": 5.378, "c": 7.106, "alpha": 77.36, "beta": 71.15, "gamma": 88.88}, "sites": [["Ti", "1a", 0, 0, 0], ["Ni", "2i", 0.1695, 0.4161, 0.3354], ["Ni", "2i", 0.3453, 0.8336, 0.6644], ["Pt", "1c", 0, 0.5, 0], ["Pt", "2i", 0.1627, 0.9175, 0.341], ["Pt", "2i", 0.3206, 0.3324, 0.6651], ["Pt", "2i", 0.4897, 0.7488, 1.0002]], "relaxed_in": "r²SCAN", "starting_structure": "a calculated one from the Alexandria database"}, "ground_state": {"method": "r²SCAN", "program": "dft", "energy_above_hull_meV_per_atom": 89, "magnetic_order": "ferromagnetic"}, "notes_on_the_results": {"notes": ["The plasma frequency is 3.87 eV at 27° from [11−1], 3.27 at 20° from [1−10] and 3.17 at 11° from c, with a root mean square of 3.45.", "The resistivity times λ is 10.8 × 10⁻¹⁶ Ω m² at 27° from the normal to the ac plane, 14.0 at 21° from [1−11] and 14.7 at 10° from [1−1−1], with a harmonic mean of 12.9.", "The mean plasma frequency is 2.53 eV for the majority spin and 2.34 eV for the minority spin, which add in squares. In these sums the two spins have 0.25 and 0.61 states per eV and atom, with root-mean-square velocities of 3.71 and 2.18 × 10⁵ m/s. With one relaxation time, the current's spin polarisation is 8%, in favour of the majority spin.", "A check of the slopes at some points suggests that the interpolation makes the plasma frequency about 5% too low."]}, "run_times": {"this_property": ["r²SCAN single point with band energies, 70 runs (12 atoms, 540 k-points, spin-polarised): from 51 s to 2.7 min (both of those: bands at 320 k-points) on 16 vCPUs, summing to 1.7 h.", "BoltzTraP2, band interpolation and Boltzmann transport, 3 runs (12 atoms): from 5 s (21 bands, 242 irreducible k-points) to 21 s (23 bands, 1,924 irreducible k-points) on 4 vCPUs (Intel Xeon), summing to 32 s.", "BoltzTraP2, band interpolation and Boltzmann transport, 2 runs (12 atoms, 23 bands): 71 s (5,475 irreducible k-points) and 13 min (16,130 irreducible k-points) on 32 vCPUs (Intel Xeon).", "Together these used 36 vCPU-hours."]}}